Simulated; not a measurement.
{"formula": "MgNb3O8", "space_group": "Cm", "property": "phonon spectrum", "method": {"name": "harmonic phonons by finite displacements in r²SCAN", "program": "Our DFT code for the forces and phonopy 4.13 for the interpolation, with our own scripts for the force constants and sums", "known_error": "In our tests of r²SCAN, 11 of 136 crystals with a measured structure had an imaginary mode, and in 7 crystals whose lowest mode was at 20i to 73i cm⁻¹, VASP's lay within 9 cm⁻¹ of it."}, "notes": ["The force constants are from frozen waves at 12 distinct wavevectors, on a superlattice that is at least 13 Å across.", "The k-mesh stands for a supercell 43 Å across, and not the 48 or more that we aim at in a metal, to keep within our limits on one calculation's memory and time.", "Its magnetic state has less symmetry than its space group, as has any distortion that comes with it, which can split modes, and where it makes two kinds of one named point, the softer is listed.", "The zone's boundary is listed only where a wave doubles the cell.", "The dispersion's lines are in the reciprocal axes of the conventional cell, and run from Γ up to the wave that doubles the primitive cell. A point with * is interpolated, which is least sure for the lowest branches, and can make a real mode imaginary. The moments make some equivalent directions unlike. Each line is only one of those, and its indices don't say which. Without the LO–TO splitting, its longitudinal modes may be too low at ζ = 0, and any interpolated point is less sure.", "A negative frequency is an imaginary one.", "Wavevectors q are in the reciprocal axes of the conventional cell.", "The remaining notes are on the crystal's structure and ground state.", "r²SCAN can choose the wrong magnetic order, or give one to a crystal that really has none."], "caution": "Some of these results are doubtful; see the notes after them.", "values": {"has_imaginary_modes": true, "most_imaginary_frequency_cm-1": -78, "most_imaginary_at": "q = (1/2, 1/2, 0)", "highest_frequency_cm-1": 943, "optical_frequencies_at_gamma_cm-1": [91, 123, 137, 148, 167, 197, 208, 232, 254, 262, 269, 272, 281, 287, 293, 309, 330, 353, 376, 380, 412, 421, 428, 449, 474, 495, 534, 559, 632, 647, 680, 768, 924], "frequencies_at_zone_boundary_cm-1": {"q = (1/2, 1/2, 0)": [-78, 102, 135, 138, 147, 162, 182, 196, 205, 226, 260, 269, 275, 288, 299, 306, 317, 325, 343, 345, 354, 369, 394, 407, 421, 438, 463, 478, 541, 552, 576, 618, 678, 712, 828, 913], "q = (1/2, 1/2, 1/2)": [-78, 122, 134, 147, 149, 172, 178, 202, 207, 228, 255, 263, 278, 285, 291, 298, 324, 325, 347, 358, 364, 380, 399, 406, 415, 440, 443, 481, 538, 555, 583, 631, 669, 706, 833, 925], "q = (0, 0, 1/2)": [49, 52, 87, 112, 138, 139, 144, 164, 204, 207, 209, 244, 254, 263, 285, 291, 294, 310, 313, 343, 348, 387, 411, 418, 420, 420, 443, 484, 510, 535, 559, 631, 646, 689, 761, 942], "q = (1, 0, 1/2)": [60, 78, 83, 101, 121, 142, 155, 178, 204, 211, 228, 246, 258, 260, 269, 274, 282, 289, 308, 326, 351, 378, 405, 420, 420, 429, 460, 478, 533, 535, 556, 631, 650, 683, 770, 943], "q = (1, 0, 0)": [62, 69, 85, 87, 115, 136, 153, 177, 207, 214, 234, 253, 254, 265, 270, 276, 279, 291, 297, 310, 334, 351, 405, 422, 428, 438, 457, 492, 511, 534, 556, 631, 657, 698, 781, 923]}, "dispersion_cm-1": {"(ζ, 0, 0)": {"ζ = 0": [0, 0, 0, 91, 123, 137, 148, 167, 197, 208, 232, 254, 262, 269, 272, 281, 287, 293, 309, 330, 353, 376, 380, 412, 421, 428, 449, 474, 495, 534, 559, 632, 647, 680, 768, 924], "ζ = 1/2*": [36, 47, 68, 90, 117, 134, 145, 174, 204, 210, 233, 253, 258, 270, 272, 280, 283, 291, 305, 322, 336, 362, 394, 420, 422, 440, 453, 481, 501, 533, 558, 633, 651, 690, 774, 923], "ζ = 1": [62, 69, 85, 87, 115, 136, 153, 177, 207, 214, 234, 253, 254, 265, 270, 276, 279, 291, 297, 310, 334, 351, 405, 422, 428, 438, 457, 492, 511, 534, 556, 631, 657, 698, 781, 923]}, "(0, ζ, 0)": {"ζ = 0": [0, 0, 0, 91, 123, 137, 148, 167, 197, 208, 232, 254, 262, 269, 272, 281, 287, 293, 309, 330, 353, 376, 380, 412, 421, 428, 449, 474, 495, 534, 559, 632, 647, 680, 768, 924], "ζ = 1/2*": [49, 104, 135, 137, 147, 160, 174, 206, 210, 220, 257, 273, 273, 284, 302, 308, 318, 329, 340, 347, 358, 367, 397, 403, 420, 439, 462, 480, 547, 554, 585, 617, 681, 714, 828, 914], "ζ = 2/3*": [-68, 106, 124, 148, 157, 168, 169, 201, 202, 226, 245, 258, 265, 282, 294, 296, 311, 322, 327, 336, 347, 368, 384, 405, 426, 440, 468, 480, 527, 552, 577, 612, 676, 717, 812, 915], "ζ = 1": [62, 69, 85, 87, 115, 136, 153, 177, 207, 214, 234, 253, 254, 265, 270, 276, 279, 291, 297, 310, 334, 351, 405, 422, 428, 438, 457, 492, 511, 534, 556, 631, 657, 698, 781, 923]}, "(0, 0, ζ)": {"ζ = 0": [0, 0, 0, 91, 123, 137, 148, 167, 197, 208, 232, 254, 262, 269, 272, 281, 287, 293, 309, 330, 353, 376, 380, 412, 421, 428, 449, 474, 495, 534, 559, 632, 647, 680, 768, 924], "ζ = 1/4*": [32, 36, 89, 96, 120, 138, 144, 162, 199, 209, 222, 252, 256, 267, 281, 287, 289, 303, 324, 332, 347, 376, 396, 411, 421, 425, 449, 480, 499, 534, 559, 632, 647, 684, 764, 933], "ζ = 1/2": [49, 52, 87, 112, 138, 139, 144, 164, 204, 207, 209, 244, 254, 263, 285, 291, 294, 310, 313, 343, 348, 387, 411, 418, 420, 420, 443, 484, 510, 535, 559, 631, 646, 689, 761, 942]}}, "density_of_states": {"bin_width_cm-1": 50, "percent_of_modes": [1, 3, 8, 9, 9, 14, 11, 8, 8, 5, 4, 4, 3, 4, 2, 2, 1, 0, 3], "percent_imaginary": 0.9}, "mean_frequency_cm-1": null, "zero_point_energy_meV_per_atom": null, "vibrational_entropy_J_per_K_mol_atoms": null, "isochoric_heat_capacity_J_per_K_mol_atoms": null}, "structure": {"cell": {"a": 12.598, "b": 3.922, "c": 6.759, "beta": 106.79}, "sites": [["Mg", "2a", 0, 0, 0], ["Nb", "2a", 0.0941, 0, 0.5756], ["Nb", "2a", 0.301, 0, 0.0161], ["Nb", "2a", 0.3999, 0, 0.6035], ["O", "2a", 0.061, 0, 0.3036], ["O", "2a", 0.1474, 0, 0.9294], ["O", "2a", 0.2541, 0, 0.6559], ["O", "2a", 0.3394, 0, 0.3124], ["O", "2a", 0.4478, 0, 0.9309], ["O", "2a", 0.5684, 0, 0.6151], ["O", "2a", 0.8271, 0, 0.0106], ["O", "2a", 0.9385, 0, 0.6456]], "relaxed_in": "r²SCAN", "starting_structure": "a calculated one from the Alexandria database"}, "ground_state": {"method": "r²SCAN", "program": "our DFT code", "energy_above_hull_meV_per_atom": 56, "magnetic_order": "antiferromagnetic"}, "notes_on_the_results": {"notes": ["With so small a gap the electrons are smeared by 0.15 eV, as a metal's are, which can put some of them across it.", "The band gap in r²SCAN is too small for Born charges, so the LO–TO splitting is left out near Γ, and the top of each band of modes may be too low. So may the highest frequency, and any gap between the bands may be too wide or not be real.", "There are imaginary modes at 4 of the 12 wavevectors that were calculated. The lowest calculated mode is 78i cm⁻¹ at q = (1/2, 1/2, 0). It has 80% of its kinetic energy on Nb and 19% on O, and moves the atoms mostly along a. So the crystal would distort at 0 K, unless zero-point motion prevents it. Heat can make such a structure stable, which harmonic phonons can't show.", "The sums over the modes don't count as values, since they need every mode to be real. With every imaginary mode, which is 0.9% of all, taken as a real one of the same size, the sums over the zone give a mean frequency of 362 cm⁻¹, a zero-point energy of 67.4 meV per atom, and at 298 K an entropy of 18.9 and a heat capacity of 19.1 J/(K·mol of atoms). The lowest gap in the spectrum runs from 637 to 646 cm⁻¹.", "The forces are those of its calculated antiferromagnetic order at 0 K.", "The remaining notes are on the crystal's structure and ground state.", "In r²SCAN, a gap as narrow as this crystal's is often half the real one, or less."]}, "run_times": {"this_property": ["Our DFT code, r²SCAN single point, 469 runs (spin-polarised): from 39 s (24 atoms, 288 k-points) to 12 min (48 atoms, 144 k-points) on 16 vCPUs, summing to 22 h.", "phonopy, phonon spectrum and thermal properties from given force constants (12 atoms): 3 s on 4 vCPUs (AMD EPYC).", "phonopy, phonon density of states from given force constants (12 atoms): 2 s on 4 vCPUs (AMD EPYC).", "phonopy, phonon dispersion from given force constants (12 atoms): 2 s on 4 vCPUs (AMD EPYC).", "Together these used 356 vCPU-hours."]}}